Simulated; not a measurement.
{"formula": "Na4In3AlSe8", "space_group": "R-3m", "property": "orbital make-up of the electronic states", "method": {"name": "r²SCAN, with Löwdin's projections of the states", "program": "our DFT code", "known_error": "In our tests on 61 crystals, our DFT code and VASP agreed within 0.05 eV on a centre and 1 point on a share nine times in ten, but another choice of orbitals often changes a share by 10 to 60% of itself, and typically moves a centre by 0.1 eV, or by 0.3 for an early metal's d and 0.7 for a metal's p."}, "notes": ["Our DFT code projects the states on free atoms' orbitals, made orthogonal by Löwdin's method, and our own script averages over energy, so counts and shares are approximate.", "A shell's centre is the mean energy of the middle 80% of its filled states, over all its element's atoms, and its marks are the means around their 10% and 90% points. Its count includes its share of the bonds, so a formally empty shell has one too.", "Energies are from the valence-band top, and states are counted down to −17 eV. A shell may have gaps between its marks, so its centre is a mean and needn't be a level. Weight in a distant band can pull a mark far out, and the centre too.", "The shares of the highest filled and the lowest empty state are means over any states that are degenerate with them. Those within 0.3 eV can differ, since a flatter band nearby can outweigh that state.", "The rest of the states lies in shells that aren't named, such as most elements' outer s, or in no orbital, as between the atoms. Most metals' empty p shells aren't projected on, so their neighbours' counts and shares take in part of that weight.", "These states are calculated without spin–orbit coupling, which would split In 5p and Se 4p.", "The remaining notes are on the crystal's structure and ground state.", "The gap in r²SCAN is typically 20 to 30% too narrow, by our tests."], "structure": {"cell": {"a": 7.882, "c": 20.829}, "sites": [["Na", "3a", 0, 0, 0], ["Na", "9e", 0.5, 0, 0], ["In", "9d", 0.5, 0, 0.5], ["Al", "3b", 0, 0, 0.5], ["Se", "6c", 0, 0, 0.2406], ["Se", "18h", 0.159, 0.841, 0.5718]], "relaxed_in": "r²SCAN", "starting_structure": "a calculated one from the Alexandria database"}, "values": {"filled_shells": {"In 5s": {"electrons_per_atom": 1.0, "centre_eV": -5.47, "lower_mark_eV": -11.1, "upper_mark_eV": -3.9}, "In 5p": {"electrons_per_atom": 1.6, "centre_eV": null, "lower_mark_eV": null, "upper_mark_eV": -1.4}, "Al 3p": {"electrons_per_atom": 1.7, "centre_eV": null, "lower_mark_eV": null, "upper_mark_eV": -1.6}, "Se 4p": {"electrons_per_atom": 4.8, "centre_eV": -1.82, "lower_mark_eV": -4.5, "upper_mark_eV": -0.4}}, "shares_within_0.3_eV_of_the_valence_band_top_percent": {"Se 4p": 97, "In 5p": 1, "the rest": 2}, "shares_within_0.3_eV_of_the_conduction_band_bottom_percent": {"In 5s": 47, "Se 4p": 30, "In 5p": 1, "the rest": 22}, "shares_of_the_highest_filled_state_percent": {"Se 4p": 98, "the rest": 2}, "shares_of_the_lowest_empty_state_percent": {"In 5s": 48, "Se 4p": 27, "the rest": 24}}, "ground_state": {"method": "r²SCAN", "program": "our DFT code", "energy_above_hull_meV_per_atom": 26, "magnetic_order": "none"}, "notes_on_the_results": {"notes": ["Part of In 5p lies far down, among the s bands, which pull its lower mark down to −12.4 eV, and can pull its centre too, which comes out at −5.30 eV, so neither is given as a value.", "Part of Al 3p lies far down, among the s bands, which pull its lower mark down to −12.4 eV, and can pull its centre too, which comes out at −5.52 eV, so neither is given as a value."]}, "run_times": {"this_property": ["Our DFT code, r²SCAN single point with density of states (16 atoms, 4×4×4 k-mesh, 9×9×9 k-mesh for the density of states): 29 s on 16 vCPUs (Intel Xeon)."]}}